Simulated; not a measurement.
{"formula": "Y4InS2", "space_group": "Cmcm", "property": "surface energy and work function", "of": {"face": "(1 0 0)", "termination": "Y4InS2, with Y4InS2 at 1.97 Å beneath it as cut"}, "method": {"name": "r²SCAN+rVV10 on a slab", "program": "dft", "known_error": "In our r²SCAN tests, work functions were 0.2 eV too low on average and up to 0.7 (37 faces of 16 crystals), and five elements' mean surface energies within 21% of measurement; compounds' are untested."}, "notes": ["The slab was started in the crystal's magnetic order, and no other was tried at the face.", "The surface stress is rough: in our test on one face of a metal, it went from 0.8 to 1.9 N/m with the mesh and the thickness.", "The cut breaks 9.0 Y–S (2.74 to 2.75 Å), 6.8 Y–In (3.08 to 3.15 Å) and 4.5 Y–Y (3.68 Å) bonds per nm², for the two new faces together.", "The slab is bare and stoichiometric. A learned potential (PET-OMat) chose its cut and starting positions, from which r²SCAN+rVV10 relaxed it. A reconstruction may have been missed, and no other thickness was tried."], "values": {"surface_energy_J_per_m2": 1.36, "work_function_eV": 3.1, "tensile_surface_stress_averaged_over_directions_N_per_m": 0.8, "outer_atoms_move_out_from_slab_middle_A": {"Y": {"least": -0.17, "greatest": -0.02}, "In": -0.06, "S": 0.06}}, "structure": {"cell": {"a": 3.939, "b": 13.114, "c": 13.488}, "sites": [["Y", "4a", 0, 0, 0], ["Y", "4c", 0, 0.4269, 0.25], ["Y", "8f", 0, 0.2663, 0.6158], ["In", "4c", 0, 0.1076, 0.25], ["S", "8f", 0, 0.3661, 0.0582]], "relaxed_in": "r²SCAN+rVV10", "starting_structure": "a calculated one from the Alexandria database", "slab": {"atoms": 84, "thickness_A": 11.8, "surface_cell": {"a": 13.11, "b": 13.49, "gamma": 90.0}}}, "ground_state": {"method": "r²SCAN+rVV10", "program": "dft", "energy_above_hull_meV_per_atom": 6, "magnetic_order": "none"}, "run_times": {"this_property": ["The learned potential PET-OMat, first guess at the structure, which DFT may not use (14 atoms): 8 s on 4 vCPUs (AMD EPYC).", "The learned potential PET-OMat, screening and relaxations of candidate slabs, 3 runs (at most 96 atoms): from 35 s (1 face) to 3.9 min (14 faces) on 16 vCPUs, summing to 5.1 min.", "r²SCAN+rVV10 relaxation in a fixed cell, 4 runs (spin-polarised, cell with vacuum): from 2.9 min (14 atoms, 60 k-points, 5 steps) to 11 min (56 atoms, 15 k-points, 8 steps) on 16 vCPUs, summing to 22 min.", "r²SCAN+rVV10 single point, 8 runs (spin-polarised): from 76 s (14 atoms, 112 k-points, cell with vacuum) to 13 min (14 atoms, 825 k-points) on 16 vCPUs, summing to 36 min.", "Together these used 17 vCPU-hours.", "These runs were for 4 cuts of its faces together."]}}